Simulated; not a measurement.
{"formula": "Bi2S3", "space_group": "Pnma", "property": "vacancy", "of": {"defect": "S vacancy", "site": ["S", "4c", 0.3784, 0.25, 0.5573], "charge": 0}, "method": {"name": "r²SCAN+rVV10 supercell, relaxed in a fixed cell", "program": "our DFT code", "known_error": "In 25 pure metals the vacancy's energy was 0.3 eV from the measured one on average and up to 1.1 eV off, and five vacancies other than O's in compounds with a gap were 0.2 to 1.1 eV too low; no alloy or metallic compound was checked, and of magnetic compounds only two oxides, whose O vacancies were 0.3 and 0.9 eV too high."}, "notes": ["It is in a supercell of 60 atoms that repeats every 11.1 Å.", "In the compound the chemical potential of S is at most its element's, and wherever it is lower, the vacancy costs less by as much.", "Only the neutral defect was calculated, though in a crystal with a gap a charged one may cost less.", "An element's sites are numbered in the order in which the structure lists them.", "The values leave out spin–orbit coupling.", "The remaining notes are on the crystal's structure and ground state.", "Without spin–orbit coupling, the gap in r²SCAN+rVV10 of a compound of Pb, Bi or Po can be far wider than the real one, as it is in PbTe and Bi₂Te₃.", "With spin–orbit coupling a gap in r²SCAN+rVV10 is usually too narrow, so it needn't be nearer the real one than the gap without."], "caution": "The crystal's structure or ground state is in some doubt; see the notes after the results.", "structure": {"cell": {"a": 11.361, "b": 3.987, "c": 11.076}, "sites": [["Bi", "4c", 0.0132, 0.25, 0.1742], ["Bi", "4c", 0.3393, 0.25, 0.9672], ["S", "4c", 0.0491, 0.25, 0.6286], ["S", "4c", 0.2141, 0.25, 0.3067], ["S", "4c", 0.3784, 0.25, 0.5573]], "relaxed_in": "r²SCAN+rVV10", "starting_structure": "a measured one from the Crystallography Open Database"}, "values": {"formation_energy_with_its_atom_put_in_its_element_eV": 1.89, "the_same_with_no_atom_moved_eV": 2.2, "element_as": "orthorhombic S₈ (space group Fddd)", "change_of_net_moment_muB": 0.0}, "ground_state": {"method": "r²SCAN+rVV10", "program": "our DFT code", "energy_above_hull_meV_per_atom": 0, "magnetic_order": "none"}, "notes_on_the_results": {"notes": ["Of the sites that DFT relaxed, the cheapest is S3.", "Relaxing moves the nearest atoms: 3 Bi by between 0.25 Å inwards and 0.21 Å outwards. The only distance that shortens by 0.4 Å or more, to under 3.6 Å, is Bi–Bi, from 3.99 to 3.45 Å.", "The crystal's gap in r²SCAN+rVV10 is 1.60 eV, and the vacancy leaves 2.0 electrons in it, about 0.6 eV above the valence band.", "A learned potential (PET-OMat) gave DFT its first guesses, and found no other low minimum by pushing the atoms around this vacancy. Also relaxed: S2, 0.17 eV higher (its largest move is Bi's 0.55 Å and its highest filled level lies about 0.4 eV above the valence band); S1, 0.20 eV higher (its largest move is Bi's 0.40 Å and its highest filled level lies about 0.6 eV above the valence band).", "The remaining notes are on the crystal's structure and ground state.", "Only estimates put some other structures of this formula higher, so one may still be lower. They rest partly on a stored DFT result in ABINIT's r²SCAN, shifted by a fit to the scale of our DFT code's r²SCAN+rVV10, and partly on a structure that a learned potential relaxed, and DFT didn't."]}, "run_times": {"this_property": ["The learned potential PET-OMat, relaxations of a supercell with a vacancy (59 atoms, 3 defect positions): 61 s on 16 vCPUs (AMD EPYC).", "Our DFT code, r²SCAN+rVV10 relaxation in a fixed cell, 8 runs (4 k-points): from 2.0 min (59 atoms, 6 steps) to 12 min (59 atoms, 10 steps) on 16 vCPUs, summing to 38 min.", "Our DFT code, r²SCAN+rVV10 single point, 19 runs: from 17 s (20 atoms, 81 k-points) to 3.2 min (59 atoms, 4 k-points, spin-polarised) on 16 vCPUs (AMD EPYC), summing to 28 min.", "Together these used 18 vCPU-hours.", "Its runs, timed or not, include those on the perfect crystal, but not any shared ones behind its element's energy."]}}